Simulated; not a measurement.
{"series": "Guests on Si's site in Si2CN4 (Aea2)", "what_changes": "the guest", "about": "These values are gathered from the members' own records, and the series may have further members that aren't given here. A pair of members is compared in the methods that have both. The methods disagree on it if two put it in opposite orders, each by more than any stated margin, and it's otherwise too close to tell if one is within that margin. Signs are counted likewise. A percentage is null where the mean size is within the margin. Agreement between methods doesn't show that they're right.", "quantities": [{"quantity": "the donor level, at which it stops being positive, in eV below the conduction-band bottom", "methods_and_checks": ["Each member is one guest atom in a supercell at one k-point, corrected for the cell's size, and usually by a larger cell in r²SCAN, which in narrow gaps has four. With VASP its structures were searched for in PBEsol and relaxed in r²SCAN, with rVV10 where that is named. The hybrids HSE06 and DD-RSH-CAM, in our DFT code, start mainly from those and from each other's, and r²SCAN's levels are set against HSE06's band edges, so the three aren't independent. Spin–orbit coupling is left out. Where an element has several sites, members may be on different ones. A value that isn't settled is left out, and the members' own records have further doubts. On 104 measured levels r²SCAN was 14% of the gap off on average, which passed our mark. It missed on 3d metals on a site and in Ge. On 105 measured levels HSE06 was 13% of the gap off on average, which passed our mark. It missed on 3d metals on a site, on interstitials and in Ge. On 98 measured levels DD-RSH-CAM was 16% of the gap off on average, which passed our mark. It missed on 3d metals on a site, on interstitials, in Ge, on single acceptors, on interstitial hydrogen and on 3d metals. The tests of the method as it's run here weren't blind: the calculation, and our rules for which values count, were refined after results on those cases had been seen, though nothing was fitted to them. In earlier blind tests against measurement, all three passed our mark on hydrogen and missed it on single donors, and r²SCAN passed it on 3d metals and missed it on single acceptors. A level in the gap is never negative, so the tally of signs says nothing here."], "members": [{"member": "Li", "note": "It is (+3/0) in DD-RSH-CAM. It isn't settled in r²SCAN and HSE06. In DD-RSH-CAM a state came from a start with a further trapped hole, which r²SCAN wasn't given.", "DD-RSH-CAM": 5.3}, {"member": "Be", "note": "None is counted, though there may be one, in r²SCAN.", "HSE06": 5.35, "DD-RSH-CAM": 6.03}, {"member": "B", "note": "None is counted, though there may be one, in r²SCAN and HSE06.", "DD-RSH-CAM": 6.91}, {"member": "Na", "note": "It is (+3/0) in each method. In DD-RSH-CAM a state came from a start with a further trapped hole, which r²SCAN wasn't given.", "r²SCAN": 4.71, "HSE06": 4.61, "DD-RSH-CAM": 5.49}, {"member": "Mg", "note": "It isn't settled in r²SCAN and HSE06. In HSE06 and DD-RSH-CAM a state came from a start with a further trapped hole, which r²SCAN wasn't given.", "DD-RSH-CAM": 6.14}, {"member": "Al", "note": "None is counted, though there may be one, in r²SCAN and HSE06.", "DD-RSH-CAM": 6.6}, {"member": "P", "note": "It is (+1/−1) in each method. It was also given starting structures that our other runs suggested, which other members may have lacked.", "r²SCAN": 2.02, "HSE06": 2.01, "DD-RSH-CAM": 2.63}, {"member": "K", "note": "It is (+1/−1) in r²SCAN and HSE06. HSE06 isn't given the part of the larger supercell's change that it has already gained.", "r²SCAN": 4.06, "HSE06": 4.01, "DD-RSH-CAM": 5.08}, {"member": "Ca", "note": "It isn't settled in r²SCAN. In DD-RSH-CAM a state came from a start with a further trapped hole, which r²SCAN wasn't given.", "HSE06": 4.74, "DD-RSH-CAM": 6.03}, {"member": "Sc", "note": "None is counted, though there may be one, in r²SCAN. In HSE06 and DD-RSH-CAM a state came from a start with a further trapped hole, which r²SCAN wasn't given.", "HSE06": 5.69, "DD-RSH-CAM": 6.52}, {"member": "V", "r²SCAN": 3.97, "HSE06": 4.38, "DD-RSH-CAM": 5.98}, {"member": "Cr", "r²SCAN": 4.64, "HSE06": 5.15, "DD-RSH-CAM": 6.59}, {"member": "Mn", "r²SCAN": 4.58, "HSE06": 5.1, "DD-RSH-CAM": 6.32}, {"member": "Fe", "r²SCAN": 5.08, "HSE06": 5.72, "DD-RSH-CAM": 6.55}, {"member": "Co", "note": "It has no larger supercell.", "r²SCAN": 5.21, "HSE06": 5.6, "DD-RSH-CAM": 6.4}, {"member": "Ni", "note": "At a charge of +2 the larger supercell gave no usable energy for its lowest state.", "r²SCAN": 5.19, "HSE06": 5.45, "DD-RSH-CAM": 6.02}, {"member": "Cu", "note": "It is (+1/−1) in HSE06 and DD-RSH-CAM.", "r²SCAN": 4.71, "HSE06": 4.41, "DD-RSH-CAM": 5.42}, {"member": "Zn", "note": "None is counted, though there may be one, in r²SCAN. It isn't settled in HSE06 and DD-RSH-CAM. In HSE06 a state came from a start with a further trapped hole, which r²SCAN wasn't given."}, {"member": "Ga", "note": "None is counted, though there may be one, in r²SCAN. It isn't settled in HSE06. In HSE06 and DD-RSH-CAM a state came from a start with a further trapped hole, which r²SCAN wasn't given.", "DD-RSH-CAM": 6.54}, {"member": "Ge", "note": "None is counted, though there may be one, in r²SCAN. It isn't settled in HSE06 and DD-RSH-CAM."}, {"member": "As", "note": "It is (+1/−1) in HSE06 and DD-RSH-CAM. It rests on a trapped carrier's orbital in r²SCAN.", "r²SCAN": 3.3, "HSE06": 3.16, "DD-RSH-CAM": 3.75}, {"member": "Sr", "note": "It is (+2/0) in DD-RSH-CAM. It isn't settled in r²SCAN and HSE06.", "DD-RSH-CAM": 5.82}, {"member": "Y", "note": "It is (+3/0) in HSE06. It is (+2/0) in DD-RSH-CAM. It isn't settled in r²SCAN.", "HSE06": 5.07, "DD-RSH-CAM": 5.92}, {"member": "Zr", "note": "None is counted, though there may be one, in r²SCAN. It isn't settled in HSE06 and DD-RSH-CAM."}, {"member": "Nb", "r²SCAN": 3.0, "HSE06": 3.13, "DD-RSH-CAM": 4.06}, {"member": "Mo", "r²SCAN": 3.57, "HSE06": 3.77, "DD-RSH-CAM": 4.89}, {"member": "Ru", "r²SCAN": 4.25, "HSE06": 4.55, "DD-RSH-CAM": 5.67}, {"member": "Rh", "r²SCAN": 4.63, "HSE06": 4.93, "DD-RSH-CAM": 6.11}, {"member": "Pd", "r²SCAN": 5.04, "HSE06": 5.42, "DD-RSH-CAM": 6.31}, {"member": "Ag", "note": "It is (+1/−1) in each method.", "r²SCAN": 4.17, "HSE06": 3.94, "DD-RSH-CAM": 4.71}, {"member": "Cd", "note": "It is (+2/−1) in HSE06 and DD-RSH-CAM. It isn't settled in r²SCAN.", "HSE06": 4.66, "DD-RSH-CAM": 5.5}, {"member": "In", "note": "None is counted, though there may be one, in r²SCAN and HSE06.", "DD-RSH-CAM": 6.58}, {"member": "Sn", "note": "None is counted, though there may be one, in r²SCAN and HSE06. It isn't settled in DD-RSH-CAM."}, {"member": "Sb", "note": "It is (+1/−1) in DD-RSH-CAM. It isn't settled in r²SCAN.", "HSE06": 3.67, "DD-RSH-CAM": 4.25}, {"member": "Ba", "note": "None is counted, though there may be one, in r²SCAN. It isn't settled in HSE06 and DD-RSH-CAM."}, {"member": "La", "note": "It isn't settled in r²SCAN.", "HSE06": 5.43, "DD-RSH-CAM": 6.09}, {"member": "Ce", "note": "It rests on a trapped carrier's orbital in r²SCAN.", "r²SCAN": 5.17, "HSE06": 5.51, "DD-RSH-CAM": 6.35}, {"member": "Gd", "note": "It is (+3/0) in HSE06 and DD-RSH-CAM. It isn't settled in r²SCAN. Its 4f electrons are held in the core.", "HSE06": 5.44, "DD-RSH-CAM": 6.3}, {"member": "Er", "note": "It is (+3/−1) in HSE06. It is (+2/0) in DD-RSH-CAM. It isn't settled in r²SCAN. Its 4f electrons are held in the core.", "HSE06": 5.05, "DD-RSH-CAM": 5.9}, {"member": "Hf", "note": "None is counted, though there may be one, in r²SCAN. It isn't settled in HSE06 and DD-RSH-CAM. It was also given starting structures that our other runs suggested, which other members may have lacked."}, {"member": "Ta", "note": "It was also given starting structures that our other runs suggested, which other members may have lacked.", "r²SCAN": 2.51, "HSE06": 2.56, "DD-RSH-CAM": 3.42}, {"member": "W", "r²SCAN": 3.03, "HSE06": 3.12, "DD-RSH-CAM": 4.14}, {"member": "Re", "r²SCAN": 3.33, "HSE06": 3.45, "DD-RSH-CAM": 4.32}, {"member": "Ir", "r²SCAN": 4.23, "HSE06": 4.38, "DD-RSH-CAM": 5.44}, {"member": "Pt", "note": "It has no larger supercell.", "r²SCAN": 4.84, "HSE06": 5.16, "DD-RSH-CAM": 6.11}, {"member": "Pb", "note": "None was found in r²SCAN. It isn't settled in HSE06 and DD-RSH-CAM."}, {"member": "Bi", "note": "It isn't settled in r²SCAN.", "HSE06": 4.99, "DD-RSH-CAM": 5.74}], "agreement": {"margin": 0.05, "all methods": {"on_each_member's_sign": {"agree": 33, "disagree": 0}, "on_each_pair's_order": {"agree": 439, "disagree": 51, "too_close_to_tell": 38}}, "HSE06 against DD-RSH-CAM": {"on_each_member's_sign": {"agree": 33, "disagree": 0}, "on_each_pair's_order": {"agree": 460, "disagree": 32, "too_close_to_tell": 36}, "mean_difference": -0.922, "mean_absolute_difference_as_percent_of_the_mean_size": 16.9, "mean_absolute_difference_in_changes_between_members_as_percent_of_their_mean_size": 24.0}, "r²SCAN against DD-RSH-CAM": {"on_each_member's_sign": {"agree": 23, "disagree": 0}, "on_each_pair's_order": {"agree": 204, "disagree": 31, "too_close_to_tell": 18}, "mean_difference": -1.15, "mean_absolute_difference_as_percent_of_the_mean_size": 21.8, "mean_absolute_difference_in_changes_between_members_as_percent_of_their_mean_size": 37.6}}}, {"quantity": "the acceptor level, at which it turns negative, in eV above the valence-band top", "methods_and_checks": ["Each member is one guest atom in a supercell at one k-point, corrected for the cell's size, and usually by a larger cell in r²SCAN, which in narrow gaps has four. With VASP its structures were searched for in PBEsol and relaxed in r²SCAN, with rVV10 where that is named. The hybrids HSE06 and DD-RSH-CAM, in our DFT code, start mainly from those and from each other's, and r²SCAN's levels are set against HSE06's band edges, so the three aren't independent. Spin–orbit coupling is left out. Where an element has several sites, members may be on different ones. A value that isn't settled is left out, and the members' own records have further doubts. On 104 measured levels r²SCAN was 14% of the gap off on average, which passed our mark. It missed on 3d metals on a site and in Ge. On 105 measured levels HSE06 was 13% of the gap off on average, which passed our mark. It missed on 3d metals on a site, on interstitials and in Ge. On 98 measured levels DD-RSH-CAM was 16% of the gap off on average, which passed our mark. It missed on 3d metals on a site, on interstitials, in Ge, on single acceptors, on interstitial hydrogen and on 3d metals. The tests of the method as it's run here weren't blind: the calculation, and our rules for which values count, were refined after results on those cases had been seen, though nothing was fitted to them. In earlier blind tests against measurement, all three passed our mark on hydrogen and missed it on single donors, and r²SCAN passed it on 3d metals and missed it on single acceptors. A level in the gap is never negative, so the tally of signs says nothing here."], "members": [{"member": "Li", "note": "It isn't settled in r²SCAN and HSE06. In DD-RSH-CAM a state came from a start with a further trapped hole, which r²SCAN wasn't given.", "DD-RSH-CAM": 2.45}, {"member": "Be", "note": "It isn't settled in r²SCAN.", "HSE06": 0.97, "DD-RSH-CAM": 1.99}, {"member": "B", "note": "It rests on a trapped carrier's orbital in r²SCAN.", "r²SCAN": 1.92, "HSE06": 1.11, "DD-RSH-CAM": 2.42}, {"member": "Na", "note": "In DD-RSH-CAM a state came from a start with a further trapped hole, which r²SCAN wasn't given.", "r²SCAN": 1.84, "HSE06": 1.68, "DD-RSH-CAM": 2.59}, {"member": "Mg", "note": "It isn't settled in r²SCAN. In HSE06 and DD-RSH-CAM a state came from a start with a further trapped hole, which r²SCAN wasn't given.", "HSE06": 0.82, "DD-RSH-CAM": 1.84}, {"member": "Al", "note": "It rests on a trapped carrier's orbital in r²SCAN.", "r²SCAN": 1.35, "HSE06": 0.61, "DD-RSH-CAM": 1.54}, {"member": "P", "note": "It is (+1/−1) in each method. It was also given starting structures that our other runs suggested, which other members may have lacked.", "r²SCAN": 3.75, "HSE06": 3.77, "DD-RSH-CAM": 4.83}, {"member": "K", "note": "It is (+1/−1) in r²SCAN and HSE06. HSE06 isn't given the part of the larger supercell's change that it has already gained.", "r²SCAN": 1.71, "HSE06": 1.77, "DD-RSH-CAM": 2.44}, {"member": "Ca", "note": "It isn't settled in r²SCAN. In DD-RSH-CAM a state came from a start with a further trapped hole, which r²SCAN wasn't given.", "HSE06": 1.24, "DD-RSH-CAM": 2.26}, {"member": "Sc", "note": "It rests on a trapped carrier's orbital in r²SCAN. In HSE06 and DD-RSH-CAM a state came from a start with a further trapped hole, which r²SCAN wasn't given.", "r²SCAN": 1.35, "HSE06": 0.64, "DD-RSH-CAM": 1.58}, {"member": "V", "r²SCAN": 3.1, "HSE06": 2.79, "DD-RSH-CAM": 2.97}, {"member": "Cr", "r²SCAN": 2.97, "HSE06": 2.6, "DD-RSH-CAM": 2.64}, {"member": "Mn", "r²SCAN": 2.22, "HSE06": 1.71, "DD-RSH-CAM": 1.83}, {"member": "Fe", "r²SCAN": 1.42, "HSE06": 0.88, "DD-RSH-CAM": 1.64}, {"member": "Co", "note": "It has no larger supercell.", "r²SCAN": 1.58, "HSE06": 0.93, "DD-RSH-CAM": 1.67}, {"member": "Ni", "note": "At a charge of +2 the larger supercell gave no usable energy for its lowest state.", "r²SCAN": 1.31, "HSE06": 0.88, "DD-RSH-CAM": 1.68}, {"member": "Cu", "note": "It is (+1/−1) in HSE06 and DD-RSH-CAM.", "r²SCAN": 1.33, "HSE06": 1.37, "DD-RSH-CAM": 2.04}, {"member": "Ga", "note": "It rests on a trapped carrier's orbital in r²SCAN. In HSE06 and DD-RSH-CAM a state came from a start with a further trapped hole, which r²SCAN wasn't given.", "r²SCAN": 1.38, "HSE06": 0.61, "DD-RSH-CAM": 1.58}, {"member": "Ge", "note": "None is counted, though there may be one, in r²SCAN. It isn't settled in HSE06 and DD-RSH-CAM."}, {"member": "As", "note": "It is (+1/−1) in HSE06 and DD-RSH-CAM. It rests on a trapped carrier's orbital in r²SCAN.", "r²SCAN": 2.6, "HSE06": 2.62, "DD-RSH-CAM": 3.7}, {"member": "Sr", "note": "It isn't settled in r²SCAN.", "HSE06": 1.14, "DD-RSH-CAM": 2.14}, {"member": "Y", "note": "It rests on a trapped carrier's orbital in r²SCAN.", "r²SCAN": 1.43, "HSE06": 0.8, "DD-RSH-CAM": 1.71}, {"member": "Zr", "note": "It is (0/−2) in r²SCAN. It isn't settled in HSE06.", "r²SCAN": 4.6, "DD-RSH-CAM": 5.56}, {"member": "Nb", "r²SCAN": 4.12, "HSE06": 4.04, "DD-RSH-CAM": 4.83}, {"member": "Mo", "r²SCAN": 3.84, "HSE06": 3.73, "DD-RSH-CAM": 4.5}, {"member": "Ru", "r²SCAN": 2.93, "HSE06": 2.7, "DD-RSH-CAM": 3.32}, {"member": "Rh", "r²SCAN": 2.3, "HSE06": 2.03, "DD-RSH-CAM": 2.68}, {"member": "Pd", "r²SCAN": 1.85, "HSE06": 1.54, "DD-RSH-CAM": 2.02}, {"member": "Ag", "note": "It is (+1/−1) in each method.", "r²SCAN": 1.61, "HSE06": 1.85, "DD-RSH-CAM": 2.75}, {"member": "Cd", "note": "It is (+2/−1) in HSE06 and DD-RSH-CAM. It isn't settled in r²SCAN.", "HSE06": 1.12, "DD-RSH-CAM": 1.96}, {"member": "In", "note": "It rests on a trapped carrier's orbital in r²SCAN.", "r²SCAN": 1.28, "HSE06": 0.66, "DD-RSH-CAM": 1.64}, {"member": "Sn", "note": "It is (0/−2) in each method.", "r²SCAN": 3.65, "HSE06": 3.73, "DD-RSH-CAM": 4.83}, {"member": "Sb", "note": "It is (+1/−1) in DD-RSH-CAM. It rests on a trapped carrier's orbital in r²SCAN.", "r²SCAN": 2.39, "HSE06": 2.13, "DD-RSH-CAM": 3.21}, {"member": "Ba", "r²SCAN": 1.36, "HSE06": 1.15, "DD-RSH-CAM": 2.13}, {"member": "La", "note": "It rests on a trapped carrier's orbital in r²SCAN.", "r²SCAN": 1.65, "HSE06": 1.13, "DD-RSH-CAM": 2.12}, {"member": "Ce", "r²SCAN": 2.65, "HSE06": 2.19, "DD-RSH-CAM": 2.93}, {"member": "Gd", "note": "It rests on a trapped carrier's orbital in r²SCAN. Its 4f electrons are held in the core.", "r²SCAN": 1.51, "HSE06": 0.85, "DD-RSH-CAM": 1.77}, {"member": "Er", "note": "It is (+3/−1) in HSE06. It rests on a trapped carrier's orbital in r²SCAN. Its 4f electrons are held in the core.", "r²SCAN": 1.43, "HSE06": 0.73, "DD-RSH-CAM": 1.69}, {"member": "Hf", "note": "It is (0/−2) in r²SCAN and DD-RSH-CAM. It isn't settled in HSE06. It was also given starting structures that our other runs suggested, which other members may have lacked.", "r²SCAN": 4.72, "DD-RSH-CAM": 5.86}, {"member": "Ta", "note": "It is (0/−2) in DD-RSH-CAM. It was also given starting structures that our other runs suggested, which other members may have lacked.", "r²SCAN": 4.21, "HSE06": 4.24, "DD-RSH-CAM": 5.51}, {"member": "W", "r²SCAN": 4.33, "HSE06": 4.36, "DD-RSH-CAM": 5.22}, {"member": "Re", "r²SCAN": 3.96, "HSE06": 3.89, "DD-RSH-CAM": 4.74}, {"member": "Ir", "r²SCAN": 2.74, "HSE06": 2.54, "DD-RSH-CAM": 3.35}, {"member": "Pt", "note": "It has no larger supercell.", "r²SCAN": 2.32, "HSE06": 2.17, "DD-RSH-CAM": 2.75}, {"member": "Au", "note": "It isn't settled in DD-RSH-CAM.", "r²SCAN": 1.74, "HSE06": 1.48}, {"member": "Pb", "note": "It is (0/−2) in DD-RSH-CAM. It isn't settled in HSE06.", "r²SCAN": 2.42, "DD-RSH-CAM": 3.62}, {"member": "Bi", "note": "It rests on a trapped carrier's orbital in r²SCAN.", "r²SCAN": 2.03, "HSE06": 1.36, "DD-RSH-CAM": 2.47}], "agreement": {"margin": 0.05, "all methods": {"on_each_member's_sign": {"agree": 45, "disagree": 0}, "on_each_pair's_order": {"agree": 813, "disagree": 84, "too_close_to_tell": 70}}, "HSE06 against DD-RSH-CAM": {"on_each_member's_sign": {"agree": 41, "disagree": 0}, "on_each_pair's_order": {"agree": 719, "disagree": 43, "too_close_to_tell": 58}, "mean_difference": -0.84, "mean_absolute_difference_as_percent_of_the_mean_size": 30.9, "mean_absolute_difference_in_changes_between_members_as_percent_of_their_mean_size": 23.0}, "r²SCAN against DD-RSH-CAM": {"on_each_member's_sign": {"agree": 39, "disagree": 0}, "on_each_pair's_order": {"agree": 630, "disagree": 58, "too_close_to_tell": 53}, "mean_difference": -0.544, "mean_absolute_difference_as_percent_of_the_mean_size": 19.7, "mean_absolute_difference_in_changes_between_members_as_percent_of_their_mean_size": 32.4}}}, {"quantity": "formation energy from the elements at 0 K, with the Fermi level in mid-gap, in eV", "methods_and_checks": ["The guest comes from its element at 0 K, and any atom that it replaces returns to its own, so no compound limits their chemical potentials. The Fermi level is in the middle of HSE06's gap, and each method has its own lowest charge there. The elements have r²SCAN's structures and magnetic orders in each method, but for weak moments and moves worth under 0.05 eV, and any change that r²SCAN found in a larger supercell is added in each. Unless it's noted otherwise, the r²SCAN and rev-vdW-DF2 values are VASP's, shifted by our DFT code's difference from it on single points in r²SCAN. The HSE06 value comes from the same code and supercells as its levels, with no dispersion forces. The rev-vdW-DF2 value comes from single points in VASP on r²SCAN's structures and spins, at each charge within 0.5 eV of the lowest in r²SCAN. HSE06's and rev-vdW-DF2's formation energies haven't been checked against measurements."], "members": [{"member": "Li", "note": "In DD-RSH-CAM a state came from a start with a further trapped hole, which r²SCAN wasn't given.", "r²SCAN": 4.48}, {"member": "Be", "r²SCAN": 1.64, "HSE06": 1.65, "rev-vdW-DF2": 1.26}, {"member": "B", "r²SCAN": 1.46, "HSE06": 1.37, "rev-vdW-DF2": 0.98}, {"member": "Na", "note": "In DD-RSH-CAM a state came from a start with a further trapped hole, which r²SCAN wasn't given.", "r²SCAN": 5.92, "HSE06": 6.17, "rev-vdW-DF2": 5.43}, {"member": "Mg", "note": "In HSE06 and DD-RSH-CAM a state came from a start with a further trapped hole, which r²SCAN wasn't given.", "r²SCAN": 1.95, "HSE06": 2.12, "rev-vdW-DF2": 1.69}, {"member": "Al", "r²SCAN": -0.36, "HSE06": -0.28, "rev-vdW-DF2": -0.39}, {"member": "P", "note": "It was also given starting structures that our other runs suggested, which other members may have lacked.", "r²SCAN": 2.9, "HSE06": 2.8, "rev-vdW-DF2": 2.89}, {"member": "K", "note": "HSE06 isn't given the part of the larger supercell's change that it has already gained.", "r²SCAN": 6.16, "HSE06": 6.53, "rev-vdW-DF2": 5.5}, {"member": "Ca", "note": "In DD-RSH-CAM a state came from a start with a further trapped hole, which r²SCAN wasn't given.", "r²SCAN": 1.95, "HSE06": 2.21, "rev-vdW-DF2": 1.5}, {"member": "Sc", "note": "HSE06's value rests on elemental Sc, and a hybrid is poorly suited to a metal with partly filled d bands. In HSE06 and DD-RSH-CAM a state came from a start with a further trapped hole, which r²SCAN wasn't given.", "r²SCAN": -0.42, "HSE06": -0.43, "rev-vdW-DF2": -0.51}, {"member": "V", "note": "The charge in mid-gap is 0 in r²SCAN, −1 in HSE06, 0 in rev-vdW-DF2. HSE06's value rests on elemental V, and a hybrid is poorly suited to a metal with partly filled d bands.", "r²SCAN": 1.55, "HSE06": 1.07, "rev-vdW-DF2": 1.75}, {"member": "Cr", "note": "The charge in mid-gap is 0 in r²SCAN, −1 in HSE06, 0 in rev-vdW-DF2. HSE06's value rests on elemental Cr, and a hybrid is poorly suited to a magnetic metal.", "r²SCAN": 2.8, "HSE06": 2.72, "rev-vdW-DF2": 2.87}, {"member": "Mn", "note": "HSE06's value rests on elemental Mn, and a hybrid is poorly suited to a magnetic metal.", "r²SCAN": 2.98, "HSE06": 2.78, "rev-vdW-DF2": 3.23}, {"member": "Fe", "note": "HSE06's value rests on elemental Fe, and a hybrid is poorly suited to a magnetic metal.", "r²SCAN": 3.49, "HSE06": 2.99, "rev-vdW-DF2": 3.82}, {"member": "Co", "note": "The charge in mid-gap is −1 in r²SCAN, −2 in HSE06, −1 in rev-vdW-DF2. HSE06's value rests on elemental Co, and a hybrid is poorly suited to a magnetic metal. It has no larger supercell.", "r²SCAN": 4.4, "HSE06": 3.68, "rev-vdW-DF2": 4.73}, {"member": "Ni", "note": "The charge in mid-gap is −1 in r²SCAN, −2 in HSE06, −1 in rev-vdW-DF2. HSE06's value rests on elemental Ni, and a hybrid is poorly suited to a magnetic metal. At a charge of +2 the larger supercell gave no usable energy for its lowest state.", "r²SCAN": 5.0, "HSE06": 4.36, "rev-vdW-DF2": 5.21}, {"member": "Cu", "r²SCAN": 6.02, "HSE06": 5.79, "rev-vdW-DF2": 5.79}, {"member": "Zn", "note": "In HSE06 a state came from a start with a further trapped hole, which r²SCAN wasn't given.", "r²SCAN": 3.79, "HSE06": 3.8, "rev-vdW-DF2": 3.56}, {"member": "Ga", "note": "In HSE06 and DD-RSH-CAM a state came from a start with a further trapped hole, which r²SCAN wasn't given.", "r²SCAN": 1.98, "HSE06": 1.96, "rev-vdW-DF2": 1.88}, {"member": "Ge", "r²SCAN": 2.86, "rev-vdW-DF2": 2.83}, {"member": "As", "r²SCAN": 5.08, "rev-vdW-DF2": 4.47}, {"member": "Sr", "r²SCAN": 2.2, "rev-vdW-DF2": 1.75}, {"member": "Y", "note": "HSE06's value rests on elemental Y, and a hybrid is poorly suited to a metal with partly filled d bands.", "r²SCAN": 0.04, "HSE06": 0.15, "rev-vdW-DF2": -0.1}, {"member": "Zr", "r²SCAN": 0.02, "rev-vdW-DF2": 0.12}, {"member": "Nb", "note": "HSE06's value rests on elemental Nb, and a hybrid is poorly suited to a metal with partly filled d bands.", "r²SCAN": 2.35, "HSE06": 2.3, "rev-vdW-DF2": 2.48}, {"member": "Mo", "note": "HSE06's value rests on elemental Mo, and a hybrid is poorly suited to a metal with partly filled d bands.", "r²SCAN": 4.1, "HSE06": 4.06, "rev-vdW-DF2": 4.31}, {"member": "Ru", "note": "The charge in mid-gap is 0 in r²SCAN, −1 in HSE06, 0 in rev-vdW-DF2. HSE06's value rests on elemental Ru, and a hybrid is poorly suited to a metal with partly filled d bands.", "r²SCAN": 6.36, "HSE06": 5.86, "rev-vdW-DF2": 6.32}, {"member": "Rh", "note": "HSE06's value rests on elemental Rh, and a hybrid is poorly suited to a metal with partly filled d bands.", "r²SCAN": 6.42, "HSE06": 5.98, "rev-vdW-DF2": 6.17}, {"member": "Pd", "note": "HSE06's value rests on elemental Pd, and a hybrid is poorly suited to a metal with partly filled d bands.", "r²SCAN": 7.12, "HSE06": 7.04, "rev-vdW-DF2": 6.78}, {"member": "Ag", "r²SCAN": 7.66, "HSE06": 7.84, "rev-vdW-DF2": 7.16}, {"member": "Cd", "r²SCAN": 5.15, "HSE06": 5.27, "rev-vdW-DF2": 4.82}, {"member": "In", "r²SCAN": 3.54, "HSE06": 3.7, "rev-vdW-DF2": 3.52}, {"member": "Sn", "r²SCAN": 4.09, "HSE06": 4.15, "rev-vdW-DF2": 3.97}, {"member": "Sb", "r²SCAN": 4.84, "rev-vdW-DF2": 4.35}, {"member": "Ba", "r²SCAN": 2.35, "rev-vdW-DF2": 1.89}, {"member": "La", "note": "HSE06's value rests on elemental La, and a hybrid is poorly suited to a metal with partly filled d bands.", "r²SCAN": 0.21, "HSE06": 0.46, "rev-vdW-DF2": 0.05}, {"member": "Ce", "note": "The charge in mid-gap is −1 in r²SCAN, −1 in HSE06, 0 in rev-vdW-DF2. HSE06's value rests on elemental Ce, and a hybrid is poorly suited to a metal with partly filled d bands.", "r²SCAN": 0.28, "HSE06": -0.29, "rev-vdW-DF2": 0.5}, {"member": "Gd", "note": "The 4f electrons of Gd are held in the core, in the metal too, which may move all these values alike by some tenths of an eV. Its 4f electrons are held in the core.", "r²SCAN": 0.29, "HSE06": 0.47, "rev-vdW-DF2": 0.23}, {"member": "Er", "note": "The shift of VASP's values is 0.25 eV upwards. The 4f electrons of Er are held in the core, in the metal too, which may move all these values alike by some tenths of an eV. Its 4f electrons are held in the core.", "r²SCAN": 0.09, "HSE06": 0.27, "rev-vdW-DF2": 0.09}, {"member": "Hf", "note": "It was also given starting structures that our other runs suggested, which other members may have lacked.", "r²SCAN": -0.22, "rev-vdW-DF2": -0.04}, {"member": "Ta", "note": "It was also given starting structures that our other runs suggested, which other members may have lacked.", "r²SCAN": 1.96, "rev-vdW-DF2": 2.14}, {"member": "W", "note": "HSE06's value rests on elemental W, and a hybrid is poorly suited to a metal with partly filled d bands.", "r²SCAN": 4.69, "HSE06": 4.74, "rev-vdW-DF2": 4.8}, {"member": "Re", "note": "HSE06's value rests on elemental Re, and a hybrid is poorly suited to a metal with partly filled d bands. The shift of VASP's values is 0.21 eV downwards.", "r²SCAN": 5.98, "HSE06": 5.89, "rev-vdW-DF2": 5.97}, {"member": "Ir", "note": "HSE06's value rests on elemental Ir, and a hybrid is poorly suited to a metal with partly filled d bands.", "r²SCAN": 7.25, "HSE06": 6.91, "rev-vdW-DF2": 6.92}, {"member": "Pt", "note": "HSE06's value rests on elemental Pt, and a hybrid is poorly suited to a metal with partly filled d bands. It has no larger supercell.", "r²SCAN": 7.36, "HSE06": 7.22, "rev-vdW-DF2": 7.0}, {"member": "Au", "r²SCAN": 8.11, "rev-vdW-DF2": 7.6}, {"member": "Pb", "r²SCAN": 5.58, "rev-vdW-DF2": 5.1}, {"member": "Bi", "r²SCAN": 5.02, "HSE06": 5.24, "rev-vdW-DF2": 4.54}], "agreement": {"margin": 0.1, "all methods": {"on_each_member's_sign": {"agree": 41, "disagree": 1, "too_close_to_tell": 5}, "on_each_pair's_order": {"agree": 1002, "disagree": 37, "too_close_to_tell": 42}}, "rev-vdW-DF2 against r²SCAN": {"on_each_member's_sign": {"agree": 42, "disagree": 0, "too_close_to_tell": 5}, "on_each_pair's_order": {"agree": 1021, "disagree": 15, "too_close_to_tell": 45}, "mean_difference": -0.15, "mean_absolute_difference_as_percent_of_the_mean_size": 7.3, "mean_absolute_difference_in_changes_between_members_as_percent_of_their_mean_size": 11.2}, "HSE06 against r²SCAN": {"on_each_member's_sign": {"agree": 34, "disagree": 1, "too_close_to_tell": 2}, "on_each_pair's_order": {"agree": 627, "disagree": 11, "too_close_to_tell": 28}, "mean_difference": -0.0719, "mean_absolute_difference_as_percent_of_the_mean_size": 6.0, "mean_absolute_difference_in_changes_between_members_as_percent_of_their_mean_size": 10.9}}}, {"quantity": "its charge with the Fermi level in mid-gap", "methods_and_checks": ["Each member is one guest atom in a supercell at one k-point, corrected for the cell's size, and usually by a larger cell in r²SCAN, which in narrow gaps has four. With VASP its structures were searched for in PBEsol and relaxed in r²SCAN, with rVV10 where that is named. The hybrids HSE06 and DD-RSH-CAM, in our DFT code, start mainly from those and from each other's, and r²SCAN's levels are set against HSE06's band edges, so the three aren't independent. Spin–orbit coupling is left out. Where an element has several sites, members may be on different ones. A value that isn't settled is left out, and the members' own records have further doubts. On 104 measured levels r²SCAN was 14% of the gap off on average, which passed our mark. It missed on 3d metals on a site and in Ge. On 105 measured levels HSE06 was 13% of the gap off on average, which passed our mark. It missed on 3d metals on a site, on interstitials and in Ge. On 98 measured levels DD-RSH-CAM was 16% of the gap off on average, which passed our mark. It missed on 3d metals on a site, on interstitials, in Ge, on single acceptors, on interstitial hydrogen and on 3d metals. The tests of the method as it's run here weren't blind: the calculation, and our rules for which values count, were refined after results on those cases had been seen, though nothing was fitted to them. In earlier blind tests against measurement, all three passed our mark on hydrogen and missed it on single donors, and r²SCAN passed it on 3d metals and missed it on single acceptors. In the tallies, a charge of 0 or two equal charges count as too close to tell."], "members": [{"member": "Li", "note": "In DD-RSH-CAM a state came from a start with a further trapped hole, which r²SCAN wasn't given.", "r²SCAN": -2.0, "DD-RSH-CAM": -3.0}, {"member": "Be", "r²SCAN": -2.0, "HSE06": -2.0, "DD-RSH-CAM": -2.0}, {"member": "B", "r²SCAN": -1.0, "HSE06": -1.0, "DD-RSH-CAM": -1.0}, {"member": "Na", "note": "In DD-RSH-CAM a state came from a start with a further trapped hole, which r²SCAN wasn't given.", "r²SCAN": -3.0, "HSE06": -3.0, "DD-RSH-CAM": -3.0}, {"member": "Mg", "note": "In HSE06 and DD-RSH-CAM a state came from a start with a further trapped hole, which r²SCAN wasn't given.", "r²SCAN": -2.0, "HSE06": -2.0, "DD-RSH-CAM": -2.0}, {"member": "Al", "r²SCAN": -1.0, "HSE06": -1.0, "DD-RSH-CAM": -1.0}, {"member": "P", "note": "It was also given starting structures that our other runs suggested, which other members may have lacked.", "r²SCAN": 1.0, "HSE06": 1.0, "DD-RSH-CAM": 1.0}, {"member": "K", "note": "HSE06 isn't given the part of the larger supercell's change that it has already gained.", "r²SCAN": -3.0, "HSE06": -3.0, "DD-RSH-CAM": -2.0}, {"member": "Ca", "note": "In DD-RSH-CAM a state came from a start with a further trapped hole, which r²SCAN wasn't given.", "r²SCAN": -2.0, "HSE06": -2.0, "DD-RSH-CAM": -2.0}, {"member": "Sc", "note": "In HSE06 and DD-RSH-CAM a state came from a start with a further trapped hole, which r²SCAN wasn't given.", "r²SCAN": -1.0, "HSE06": -1.0, "DD-RSH-CAM": -1.0}, {"member": "V", "r²SCAN": 0.0, "HSE06": -1.0, "DD-RSH-CAM": -1.0}, {"member": "Cr", "r²SCAN": 0.0, "HSE06": -1.0, "DD-RSH-CAM": -1.0}, {"member": "Mn", "r²SCAN": -1.0, "HSE06": -1.0, "DD-RSH-CAM": -2.0}, {"member": "Fe", "r²SCAN": -1.0, "HSE06": -1.0, "DD-RSH-CAM": -1.0}, {"member": "Co", "note": "It has no larger supercell.", "r²SCAN": -1.0, "HSE06": -2.0}, {"member": "Ni", "note": "At a charge of +2 the larger supercell gave no usable energy for its lowest state.", "r²SCAN": -1.0, "HSE06": -2.0}, {"member": "Cu", "r²SCAN": -2.0, "HSE06": -2.0, "DD-RSH-CAM": -2.0}, {"member": "Zn", "note": "In HSE06 a state came from a start with a further trapped hole, which r²SCAN wasn't given.", "r²SCAN": -2.0, "HSE06": -2.0, "DD-RSH-CAM": -2.0}, {"member": "Ga", "note": "In HSE06 and DD-RSH-CAM a state came from a start with a further trapped hole, which r²SCAN wasn't given.", "r²SCAN": -1.0, "HSE06": -1.0, "DD-RSH-CAM": -1.0}, {"member": "Ge", "r²SCAN": 0.0, "DD-RSH-CAM": 0.0}, {"member": "As", "r²SCAN": -1.0}, {"member": "Sr", "r²SCAN": -2.0, "DD-RSH-CAM": -2.0}, {"member": "Y", "r²SCAN": -1.0, "HSE06": -1.0, "DD-RSH-CAM": -1.0}, {"member": "Zr", "r²SCAN": 0.0, "DD-RSH-CAM": 0.0}, {"member": "Nb", "r²SCAN": 0.0, "HSE06": 0.0, "DD-RSH-CAM": 0.0}, {"member": "Mo", "r²SCAN": 0.0, "HSE06": 0.0, "DD-RSH-CAM": 0.0}, {"member": "Ru", "r²SCAN": 0.0, "HSE06": -1.0, "DD-RSH-CAM": -1.0}, {"member": "Rh", "r²SCAN": -1.0, "HSE06": -1.0, "DD-RSH-CAM": -1.0}, {"member": "Pd", "r²SCAN": -1.0, "HSE06": -1.0, "DD-RSH-CAM": -2.0}, {"member": "Ag", "r²SCAN": -2.0, "HSE06": -2.0, "DD-RSH-CAM": -2.0}, {"member": "Cd", "r²SCAN": -2.0, "HSE06": -2.0, "DD-RSH-CAM": -2.0}, {"member": "In", "r²SCAN": -1.0, "HSE06": -1.0, "DD-RSH-CAM": -1.0}, {"member": "Sn", "r²SCAN": 0.0, "HSE06": 0.0, "DD-RSH-CAM": 0.0}, {"member": "Sb", "r²SCAN": -1.0}, {"member": "Ba", "r²SCAN": -2.0}, {"member": "La", "r²SCAN": -1.0, "HSE06": -1.0, "DD-RSH-CAM": -1.0}, {"member": "Ce", "r²SCAN": -1.0, "HSE06": -1.0, "DD-RSH-CAM": -1.0}, {"member": "Gd", "note": "Its 4f electrons are held in the core.", "r²SCAN": -1.0, "HSE06": -1.0, "DD-RSH-CAM": -1.0}, {"member": "Er", "note": "Its 4f electrons are held in the core.", "r²SCAN": -1.0, "HSE06": -1.0, "DD-RSH-CAM": -1.0}, {"member": "Hf", "note": "It was also given starting structures that our other runs suggested, which other members may have lacked.", "r²SCAN": 0.0, "DD-RSH-CAM": 0.0}, {"member": "Ta", "note": "It was also given starting structures that our other runs suggested, which other members may have lacked.", "r²SCAN": 1.0}, {"member": "W", "r²SCAN": 0.0, "HSE06": 0.0, "DD-RSH-CAM": 0.0}, {"member": "Re", "r²SCAN": 0.0, "HSE06": 0.0, "DD-RSH-CAM": 0.0}, {"member": "Ir", "r²SCAN": -1.0, "HSE06": -1.0, "DD-RSH-CAM": -1.0}, {"member": "Pt", "note": "It has no larger supercell.", "r²SCAN": -1.0, "HSE06": -1.0, "DD-RSH-CAM": -1.0}, {"member": "Au", "r²SCAN": -2.0}, {"member": "Pb", "r²SCAN": -2.0}, {"member": "Bi", "r²SCAN": -1.0, "HSE06": -1.0, "DD-RSH-CAM": -1.0}], "agreement": {"all methods": {"on_each_member's_sign": {"agree": 31, "disagree": 0, "too_close_to_tell": 11}, "on_each_pair's_order": {"agree": 495, "disagree": 1, "too_close_to_tell": 355}}, "DD-RSH-CAM against r²SCAN": {"on_each_member's_sign": {"agree": 29, "disagree": 0, "too_close_to_tell": 11}, "on_each_pair's_order": {"agree": 479, "disagree": 1, "too_close_to_tell": 300}, "mean_difference": -0.125, "mean_absolute_difference_as_percent_of_the_mean_size": 16.7, "mean_absolute_difference_in_changes_between_members_as_percent_of_their_mean_size": 31.6}, "HSE06 against r²SCAN": {"on_each_member's_sign": {"agree": 29, "disagree": 0, "too_close_to_tell": 8}, "on_each_pair's_order": {"agree": 380, "disagree": 0, "too_close_to_tell": 286}, "mean_difference": -0.135, "mean_absolute_difference_as_percent_of_the_mean_size": 12.5, "mean_absolute_difference_in_changes_between_members_as_percent_of_their_mean_size": 26.2}}}, {"quantity": "the distance from the guest to its nearest atom at that charge, in Å", "methods_and_checks": ["It is VASP's, in the first supercell, after a search in PBEsol, and wasn't checked against measurement. Each functional relaxes from the last one's structure, and stops once it's predicted to gain under 8 meV more (16 in r²SCAN, after its first step), so distances may be a few hundredths of an Å off its own minimum, or still the last one's."], "members": [{"member": "Li", "note": "In DD-RSH-CAM a state came from a start with a further trapped hole, which r²SCAN wasn't given.", "r²SCAN": 1.93}, {"member": "Be", "r²SCAN": 1.69}, {"member": "B", "r²SCAN": 1.55}, {"member": "Na", "note": "In DD-RSH-CAM a state came from a start with a further trapped hole, which r²SCAN wasn't given.", "r²SCAN": 2.23}, {"member": "Mg", "note": "In HSE06 and DD-RSH-CAM a state came from a start with a further trapped hole, which r²SCAN wasn't given.", "r²SCAN": 1.98}, {"member": "Al", "r²SCAN": 1.81}, {"member": "P", "note": "It was also given starting structures that our other runs suggested, which other members may have lacked.", "r²SCAN": 1.6}, {"member": "K", "note": "HSE06 isn't given the part of the larger supercell's change that it has already gained.", "r²SCAN": 2.5}, {"member": "Ca", "note": "In DD-RSH-CAM a state came from a start with a further trapped hole, which r²SCAN wasn't given.", "r²SCAN": 2.25}, {"member": "Sc", "note": "In HSE06 and DD-RSH-CAM a state came from a start with a further trapped hole, which r²SCAN wasn't given.", "r²SCAN": 2.03}, {"member": "V", "r²SCAN": 1.84}, {"member": "Cr", "r²SCAN": 1.79}, {"member": "Mn", "r²SCAN": 1.91}, {"member": "Fe", "r²SCAN": 1.89}, {"member": "Co", "note": "It has no larger supercell.", "r²SCAN": 1.85}, {"member": "Ni", "note": "At a charge of +2 the larger supercell gave no usable energy for its lowest state.", "r²SCAN": 1.84}, {"member": "Cu", "r²SCAN": 1.92}, {"member": "Zn", "note": "In HSE06 a state came from a start with a further trapped hole, which r²SCAN wasn't given.", "r²SCAN": 1.94}, {"member": "Ga", "note": "In HSE06 and DD-RSH-CAM a state came from a start with a further trapped hole, which r²SCAN wasn't given.", "r²SCAN": 1.87}, {"member": "Ge", "r²SCAN": 1.82}, {"member": "As", "r²SCAN": 1.91}, {"member": "Sr", "r²SCAN": 2.38}, {"member": "Y", "r²SCAN": 2.19}, {"member": "Zr", "r²SCAN": 2.03}, {"member": "Nb", "r²SCAN": 1.97}, {"member": "Mo", "r²SCAN": 1.92}, {"member": "Ru", "r²SCAN": 1.88}, {"member": "Rh", "r²SCAN": 1.98}, {"member": "Pd", "r²SCAN": 2.01}, {"member": "Ag", "r²SCAN": 2.06}, {"member": "Cd", "r²SCAN": 2.12}, {"member": "In", "r²SCAN": 2.05}, {"member": "Sn", "r²SCAN": 1.99}, {"member": "Sb", "r²SCAN": 2.09}, {"member": "Ba", "r²SCAN": 2.52}, {"member": "La", "r²SCAN": 2.32}, {"member": "Ce", "r²SCAN": 2.3}, {"member": "Gd", "note": "Its 4f electrons are held in the core.", "r²SCAN": 2.22}, {"member": "Er", "note": "Its 4f electrons are held in the core.", "r²SCAN": 2.16}, {"member": "Hf", "note": "It was also given starting structures that our other runs suggested, which other members may have lacked.", "r²SCAN": 2.0}, {"member": "Ta", "note": "It was also given starting structures that our other runs suggested, which other members may have lacked.", "r²SCAN": 1.91}, {"member": "W", "r²SCAN": 1.92}, {"member": "Re", "r²SCAN": 1.89}, {"member": "Ir", "r²SCAN": 2.0}, {"member": "Pt", "note": "It has no larger supercell.", "r²SCAN": 2.02}, {"member": "Au", "r²SCAN": 2.03}, {"member": "Pb", "r²SCAN": 2.3}, {"member": "Bi", "r²SCAN": 2.2}]}]}